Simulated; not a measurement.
{"material": "amorphous SiO₂/largely crystalline HfO₂ with an oxide layer of 50% Dy and 50% P", "family": "dipole layers between amorphous silica and largely crystalline hafnia", "design": {"dopant": "Dy", "codopant": "P", "share": 50}, "added_cations_1e14_per_cm2": {"Dy": 3.63, "P": 3.63}, "method": "Learned potentials made this structure. NEP89 quenched the two films, and PET-MAD relaxed them, and then, with every mass set to 25 u, melted the middle of the stack at 5000 K, held it at 3200 K for 4.5 ps, cooled it to 1400 K in 9 ps and then to 100 K, and relaxed it. r²SCAN in our DFT code at 500 eV (PAW, Γ point, dipole correction) then relaxed it for up to 12 steps, towards 0.12 eV/Å. Atoms tagged 0 stayed where the potentials put them, and those tagged 2 moved as one body. The undoped stacks' and crystalline oxides' values were calculated beforehand in our DFT code, with the same PAW files. A threshold shift is the vacuum step of a blank, which is the same stack with a layer of HfO₂, less this stack's. The learned potential is poor for open 4f shells, so it melted Y in place of Dy, and only the DFT relaxation tells the two apart. There Dy is trivalent, with its 4f electrons held in the core, so their levels are left out of the gap. In trials with P alone, no chain of bonds joined the silica to the hafnia in 3 of 16 cells. The shift of such a cell is that of two separate faces with the oxide between them, and not of a bonded gate stack.", "check_against_measurements": "This method missed its check: for six elements, differences between mean shifts were 0.32 V off, where 0.25 was allowed and predicting no change gives 0.44. That supports a large change's direction, and not its size. The other quantities are unchecked. Measured with Dy alone, in other stacks: about −0.25 V from a 1 nm cap, of which an unknown share reached the interface (Van Elshocht et al., Journal of Vacuum Science and Technology B 27, 209, 2009). No measured shift was compared for P.", "limits": "There is no silicon channel, gate metal or fixed charge, and the layer was put at the interface by hand. The potentials have no explicit long-range electrostatics. PET-MAD's energies favour large dipoles more than r²SCAN's do, so it probably exaggerates differences between layers. The slab's free faces can set its gap. The melt's height is fixed by an assumed volume for each oxide, which the added thickness mostly repeats.", "note": "This is one small glass. Its step scatters from glass to glass by 0.6 to 1.2 V, depending on the layer, so only the mean of many is a prediction. A state's shares are as our DFT code divides it among the atoms, and another division would give other shares.", "caution": "Some of these results are doubtful; see the notes after them.", "zero_of_the_shifts": "The blank only adds HfO₂ to HfO₂, which should shift nothing, yet its vacuum step lies 0.26 ± 0.05 V from that of the stack with no layer, for an unknown cause. So the zero of these shifts is unsure by about that much, and those from the blank were mostly more negative than the measured ones. This layer's mean shift is negative from the blank and positive from the stack with no layer, so the calculation doesn't show which way it moves a threshold.", "threshold_shift_of_all_cells_V": {"mean": -0.204, "standard_error": 0.08, "cells": 128, "mean_from_the_stack_with_no_layer": 0.061}, "r2SCAN": {"vacuum_step_hafnia_less_silica_eV": -1.278, "slab_gap_eV": 3.879, "highest_filled_state_shares": {"O": 0.96, "Si": 0.0, "Hf": 0.03, "Dy": 0.01, "P": 0.0}, "lowest_empty_state_shares": {"O": 0.42, "Si": 0.0, "Hf": 0.58, "Dy": 0.0, "P": 0.0}, "threshold_shift_V": -0.088, "largest_force_left_eV_per_angstrom": 1.241, "dopants": {"Dy": {"effective_coordination_number": 4.96, "oxygen_bond_angstrom": 2.246, "share_of_its_oxygens_on_Si": 0.0, "share_of_its_oxygens_on_Hf": 0.63}, "P": {"effective_coordination_number": 3.97, "oxygen_bond_angstrom": 1.545, "share_of_its_oxygens_on_Si": 0.06, "share_of_its_oxygens_on_Hf": 0.5}}, "Si_O_Si_bridges": 47, "oxygens_on_one_Si": 2, "O_O_bonds": 0}, "structure_from_the_learned_potentials": {"cell_angstrom": [10.5, 10.5, 30.0], "elements": "O O O O O Si Si O Si Si Si Si O O O O O O Si O O O Si O Si Si O Si Si O O O O O O Si O O O O Si O O O O Si Si Si O O O Si Si Si O O O O O O O Si O O O Si O O Si Si O O Hf O O O Hf Hf O O O O Hf O O Hf O O Hf O Hf O O O Hf O O O O O Hf Hf O O O O O O O Hf O O O O O O O Hf Hf Hf Hf O O O O O Hf O O Hf Hf O O Hf Hf O O Hf Hf O Hf Hf O O O O Dy O O P O Dy O O O O O Dy P P O O O O O O Dy P", "tags": "000111011101001011000011101100111010001100010100101011000010011110001111122112112121112111222211122221122222211211121122211122222212112112111221111111111111111111111111", "positions_angstrom": [[0.65, 7.372, 8.681], [7.923, 1.244, 8.91], [8.606, 9.774, 5.897], [2.258, 3.186, 13.054], [2.78, 9.727, 10.862], [7.89, 6.552, 10.069], [7.054, 9.508, 6.339], [6.619, 6.568, 11.08], [8.252, 2.79, 9.235], [5.566, 5.514, 11.727], [3.577, 5.791, 7.272], [3.289, 9.5, 12.383], [9.646, 9.429, 8.204], [1.666, 3.479, 5.345], [8.872, 7.834, 10.207], [0.365, 2.667, 7.443], [0.237, 4.528, 12.216], [2.482, 6.126, 11.179], [6.63, 6.561, 7.075], [2.725, 1.775, 6.966], [2.504, 6.864, 6.672], [7.392, 6.573, 8.519], [2.478, 2.46, 11.628], [1.331, 1.347, 11.342], [7.026, 3.032, 11.891], [6.426, 0.661, 8.647], [5.611, 0.456, 10.015], [9.496, 4.051, 11.328], [10.016, 9.482, 6.636], [9.395, 3.806, 5.572], [9.648, 3.017, 10.059], [8.82, 5.336, 10.599], [4.838, 9.96, 12.363], [0.58, 0.2, 6.453], [6.445, 1.578, 12.274], [1.262, 1.297, 7.456], [8.175, 3.65, 7.885], [7.003, 2.709, 5.646], [7.032, 3.206, 10.26], [4.691, 4.912, 10.5], [0.353, 3.848, 6.296], [1.536, 0.612, 8.885], [5.041, 6.431, 7.363], [3.946, 1.802, 11.577], [3.737, 4.37, 6.526], [2.985, 6.483, 12.674], [5.783, 1.675, 5.955], [3.136, 2.977, 5.961], [8.544, 3.256, 12.387], [4.432, 2.27, 5.228], [10.474, 9.675, 13.274], [7.929, 3.869, 6.298], [3.108, 4.993, 10.198], [1.453, 0.045, 10.382], [6.676, 9.743, 7.912], [6.801, 7.912, 6.17], [5.627, 1.62, 7.589], [6.175, 0.134, 5.513], [4.56, 6.162, 12.806], [0.434, 5.36, 6.913], [0.163, 8.031, 6.22], [10.128, 8.459, 9.395], [0.3, 9.432, 10.489], [6.198, 4.258, 12.512], [2.912, 8.056, 12.973], [0.928, 6.899, 7.126], [2.892, 5.455, 8.703], [7.207, 5.324, 6.188], [5.219, 0.812, 11.539], [1.19, 4.328, 13.533], [2.406, 3.562, 10.437], [2.011, 5.736, 13.72], [0.742, 2.27, 16.263], [1.489, 0.164, 22.759], [10.234, 8.269, 24.769], [8.975, 8.526, 18.755], [4.995, 7.865, 19.963], [3.237, 1.581, 23.243], [8.551, 0.577, 19.624], [10.453, 1.539, 21.143], [6.738, 0.211, 24.714], [9.163, 5.851, 18.468], [10.235, 6.829, 23.246], [6.821, 4.115, 20.942], [3.089, 3.818, 21.001], [8.095, 5.56, 20.329], [4.985, 7.944, 22.956], [3.688, 9.371, 20.377], [1.519, 0.244, 20.641], [4.386, 1.256, 18.648], [4.986, 9.417, 24.344], [8.497, 5.416, 22.76], [3.236, 0.212, 24.716], [8.483, 7.942, 22.958], [5.37, 5.709, 17.384], [3.206, 1.277, 21.224], [7.921, 3.199, 18.729], [6.732, 8.27, 24.772], [4.986, 2.695, 22.952], [6.737, 5.46, 24.715], [4.986, 4.167, 24.343], [2.381, 5.268, 17.932], [1.44, 5.719, 19.737], [10.239, 5.46, 24.719], [3.236, 5.462, 24.717], [3.237, 8.272, 24.77], [8.497, 0.164, 22.76], [1.488, 5.414, 22.76], [10.238, 0.21, 24.717], [9.933, 5.307, 16.693], [0.938, 4.013, 17.463], [8.486, 2.693, 22.957], [4.098, 4.584, 18.699], [0.716, 9.036, 20.168], [9.637, 6.533, 15.258], [1.485, 7.942, 22.959], [6.27, 9.481, 19.966], [0.069, 7.406, 19.202], [3.234, 6.832, 23.245], [6.734, 6.831, 23.246], [1.486, 9.417, 24.345], [6.186, 5.953, 19.227], [6.922, 7.146, 21.167], [1.107, 6.841, 17.419], [4.991, 0.168, 22.759], [10.238, 3.02, 24.767], [8.486, 9.416, 24.345], [6.734, 3.021, 24.768], [1.489, 2.692, 22.956], [1.488, 4.166, 24.344], [8.408, 2.33, 20.497], [3.238, 3.02, 24.769], [9.677, 4.032, 20.662], [4.831, 4.751, 20.66], [6.735, 1.583, 23.244], [9.737, 6.852, 20.995], [3.089, 10.042, 17.362], [8.49, 4.166, 24.344], [4.932, 0.471, 20.495], [6.636, 1.501, 21.168], [1.202, 4.291, 21.034], [10.238, 1.579, 23.243], [4.987, 5.417, 22.758], [3.867, 6.542, 20.972], [5.045, 8.68, 15.31], [7.596, 9.068, 15.841], [8.412, 10.385, 17.584], [4.358, 7.506, 18.125], [7.019, 7.816, 13.865], [3.069, 0.957, 17.895], [0.499, 3.948, 14.93], [9.121, 8.256, 14.3], [1.279, 9.192, 15.295], [0.77, 1.144, 14.592], [10.109, 0.981, 17.043], [1.876, 1.135, 18.878], [8.819, 3.597, 16.45], [3.113, 8.175, 16.324], [1.083, 10.215, 14.172], [7.562, 3.07, 17.223], [2.461, 10.437, 13.427], [3.547, 5.843, 16.394], [7.237, 1.643, 16.883], [2.72, 1.952, 16.759], [6.493, 6.834, 16.134], [6.408, 4.026, 16.909], [8.303, 9.14, 20.762], [6.455, 8.115, 15.263]]}, "structure_after_r2SCAN": {"cell_angstrom": [10.5, 10.5, 30.0], "elements": "O O O O O Si Si O Si Si Si Si O O O O O O Si O O O Si O Si Si O Si Si O O O O O O Si O O O O Si O O O O Si Si Si O O O Si Si Si O O O O O O O Si O O O Si O O Si Si O O Hf O O O Hf Hf O O O O Hf O O Hf O O Hf O Hf O O O Hf O O O O O Hf Hf O O O O O O O Hf O O O O O O O Hf Hf Hf Hf O O O O O Hf O O Hf Hf O O Hf Hf O O Hf Hf O Hf Hf O O O O Dy O O P O Dy O O O O O Dy P P O O O O O O Dy P", "tags": "000111011101001011000011101100111010001100010100101011000010011110001111122112112121112111222211122221122222211211121122211122222212112112111221111111111111111111111111", "positions_angstrom": [[0.65, 7.372, 8.681], [7.923, 1.244, 8.91], [8.606, 9.774, 5.897], [2.318, 3.227, 13.043], [2.776, 9.817, 10.928], [7.93, 6.563, 10.057], [7.054, 9.508, 6.339], [6.699, 6.591, 11.118], [8.256, 2.792, 9.237], [5.589, 5.578, 11.73], [3.577, 5.791, 7.272], [3.286, 9.606, 12.451], [9.646, 9.429, 8.204], [1.666, 3.479, 5.345], [8.888, 7.855, 10.187], [0.365, 2.667, 7.443], [0.291, 4.542, 12.167], [2.532, 6.227, 11.176], [6.63, 6.561, 7.075], [2.725, 1.775, 6.966], [2.504, 6.864, 6.672], [7.392, 6.573, 8.519], [2.524, 2.515, 11.614], [1.349, 1.423, 11.33], [7.039, 3.08, 11.889], [6.426, 0.661, 8.647], [5.621, 0.469, 10.022], [9.533, 4.074, 11.299], [10.016, 9.482, 6.636], [9.395, 3.806, 5.572], [9.657, 3.01, 10.05], [8.879, 5.346, 10.529], [4.853, 10.006, 12.385], [0.58, 0.2, 6.453], [6.481, 1.612, 12.271], [1.262, 1.297, 7.456], [8.175, 3.65, 7.885], [7.003, 2.709, 5.646], [7.044, 3.237, 10.256], [4.724, 5.021, 10.482], [0.353, 3.848, 6.296], [1.536, 0.612, 8.885], [5.041, 6.431, 7.363], [3.986, 1.847, 11.556], [3.737, 4.37, 6.526], [3.018, 6.591, 12.686], [5.783, 1.675, 5.955], [3.136, 2.977, 5.961], [8.558, 3.33, 12.374], [4.432, 2.27, 5.228], [10.501, 10.566, 13.916], [7.929, 3.869, 6.298], [3.136, 5.073, 10.208], [1.454, 0.097, 10.401], [6.676, 9.743, 7.912], [6.801, 7.912, 6.17], [5.627, 1.62, 7.589], [6.175, 0.134, 5.513], [4.607, 6.289, 12.793], [0.434, 5.36, 6.913], [0.163, 8.031, 6.22], [10.149, 8.479, 9.403], [0.31, 9.462, 10.512], [6.178, 4.29, 12.504], [2.88, 8.158, 13.001], [0.928, 6.899, 7.126], [2.892, 5.455, 8.703], [7.207, 5.324, 6.188], [5.247, 0.844, 11.547], [1.244, 4.368, 13.488], [2.457, 3.632, 10.445], [2.073, 5.768, 13.697], [0.904, 2.977, 16.51], [1.416, 1.024, 23.386], [10.16, 9.129, 25.397], [9.009, 9.399, 19.36], [4.984, 8.709, 20.624], [3.163, 2.44, 23.87], [8.563, 1.431, 20.203], [10.436, 2.449, 21.749], [6.665, 1.071, 25.341], [9.058, 6.738, 19.181], [10.161, 7.689, 23.873], [6.729, 4.938, 21.574], [3.008, 4.65, 21.68], [8.019, 6.403, 21.043], [4.912, 8.804, 23.583], [3.624, 10.222, 20.978], [1.474, 1.068, 21.264], [4.33, 2.133, 19.33], [4.913, 10.277, 24.972], [8.424, 6.275, 23.387], [3.162, 1.071, 25.343], [8.409, 8.801, 23.585], [5.26, 6.553, 18.09], [3.133, 2.124, 21.848], [7.933, 4.029, 19.283], [6.659, 9.13, 25.399], [4.912, 3.555, 23.58], [6.664, 6.32, 25.342], [4.913, 5.026, 24.97], [2.169, 6.038, 18.371], [1.257, 6.279, 20.227], [10.165, 6.32, 25.347], [3.163, 6.322, 25.344], [3.163, 9.131, 25.397], [8.424, 1.024, 23.387], [1.415, 6.274, 23.388], [10.165, 1.069, 25.344], [9.532, 6.066, 17.384], [0.701, 4.912, 17.55], [8.413, 3.552, 23.584], [3.877, 5.564, 19.361], [0.61, 9.858, 20.908], [9.704, 7.289, 15.96], [1.412, 8.802, 23.586], [6.229, 10.334, 20.647], [0.035, 8.224, 19.861], [3.161, 7.691, 23.872], [6.66, 7.691, 23.873], [1.413, 10.276, 24.972], [6.077, 6.773, 19.927], [6.858, 8.019, 21.806], [1.194, 7.806, 18.171], [4.917, 1.028, 23.386], [10.164, 3.88, 25.394], [8.413, 10.275, 24.972], [6.661, 3.881, 25.396], [1.415, 3.552, 23.583], [1.415, 5.026, 24.972], [8.332, 3.176, 21.098], [3.165, 3.88, 25.396], [9.547, 4.881, 21.333], [4.706, 5.611, 21.298], [6.662, 2.442, 23.871], [9.702, 7.673, 21.664], [3.146, 11.064, 17.747], [8.416, 5.026, 24.971], [4.871, 1.304, 21.146], [6.59, 2.339, 21.787], [1.1, 5.038, 21.702], [10.164, 2.439, 23.87], [4.914, 6.276, 23.386], [3.769, 7.419, 21.619], [5.198, 9.304, 15.956], [7.716, 9.768, 16.52], [8.474, 11.259, 18.142], [4.506, 8.439, 18.735], [7.196, 8.452, 14.577], [3.057, 1.877, 18.503], [0.488, 4.002, 14.84], [9.267, 9.036, 14.964], [1.514, 9.476, 15.548], [1.664, 1.506, 15.301], [10.05, 1.836, 17.214], [1.817, 1.831, 19.443], [8.325, 4.562, 16.882], [3.229, 9.026, 16.979], [1.397, 10.668, 14.582], [7.309, 3.861, 17.86], [2.558, 10.619, 13.507], [3.51, 6.736, 17.015], [7.111, 2.404, 17.548], [2.731, 3.057, 17.539], [6.657, 7.493, 16.867], [6.026, 4.685, 17.749], [8.286, 10.003, 21.362], [6.615, 8.759, 15.965]]}, "notes_on_the_results": {"known_limit": "Where our DFT code holds a lanthanide's 4f shell in the core, it uses pslibrary's PAW files with an added f projector. That projector was set by agreement with VASP, so a repeat in VASP isn't wholly independent. "}, "run_times": ["melt and quench of 2 cells with the learned potential PET-MAD, 64 runs (168 atoms): 2,572 to 6,268 s each on 4 vCPUs (AMD EPYC, Intel Xeon).", "r²SCAN relaxation in our DFT code, 128 runs (168 atoms): 143 to 1,090 s each on 16 vCPUs (AMD EPYC, Intel Xeon).", "HSE06 single point in our DFT code, 4 runs (168 atoms): 658 to 1,428 s each on 16 vCPUs (AMD EPYC, Intel Xeon)."]}